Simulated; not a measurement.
{"formula": "Ca2CuAuP2", "space_group": "P-6m2", "property": "plasma frequency and Fermi velocity", "method": {"name": "r²SCAN", "program": "The DFT code and BoltzTraP2 26.3.1", "known_error": "In our tests on 28 metals, its plasma frequencies missed the measured ones by 13% in the median and were mostly too high, most of all in the magnets Fe and FeSn, at 1.7 and 2.6 times the measured."}, "notes": ["BoltzTraP2 interpolated the bands from 5984 irreducible k-points. The sums over the Fermi surface are at 300 K, without spin–orbit coupling. The plasma frequency is Drude's, unscreened. All electrons are taken to have one mean free path λ, which isn't calculated. Correlations that make electrons heavier are left out."], "caution": "Some of these results are doubtful; see the notes after them.", "structure": {"cell": {"a": 4.152, "c": 7.914}, "sites": [["Ca", "2g", 0, 0, 0.2454], ["Cu", "1c", "1/3", "2/3", 0], ["Au", "1f", "2/3", "1/3", 0.5], ["P", "1d", "1/3", "2/3", 0.5], ["P", "1e", "2/3", "1/3", 0]], "relaxed_in": "r²SCAN", "starting_structure": "a calculated one from the Open Quantum Materials Database"}, "values": {"plasma_frequency_eV": 1.05, "rms_fermi_velocity_1e5_m_per_s": 2.87, "resistivity_times_mean_free_path_1e-16_ohm_m2": 164, "lowest_plasma_frequency_eV": 0.58, "highest_plasma_frequency_eV": 1.22, "resistivity_times_mean_free_path_along_best_axis_1e-16_ohm_m2": 138, "resistivity_times_mean_free_path_along_worst_axis_1e-16_ohm_m2": 265}, "ground_state": {"method": "r²SCAN", "program": "dft", "energy_above_hull_meV_per_atom": 28, "magnetic_order": "none"}, "notes_on_the_results": {"notes": ["The plasma frequency is 1.22 eV in the ab plane and 0.58 along c, with a root mean square of 1.05. On their own k-mesh, these sums have 0.10 states per eV and atom at the Fermi level.", "The resistivity times λ is 138 × 10⁻¹⁶ Ω m² in the ab plane and 265 along c, with a harmonic mean of 164.", "In this method it has few carriers, whose number rests on a slight overlap of the bands, so these figures are only rough."]}, "run_times": {"this_property": ["r²SCAN single point with band energies, 2 runs (6 atoms, 500 k-points): 17 s (bands at 64 k-points) and 17 s (bands at 150 k-points) on 4 vCPUs (AMD EPYC).", "r²SCAN single point with band energies, 11 runs (6 atoms, 500 k-points): from 9 s (bands at 320 k-points) to 28 s (bands at 1,994 k-points) on 16 vCPUs (AMD EPYC), summing to 2.8 min.", "BoltzTraP2, band interpolation and Boltzmann transport, 5 runs (6 atoms, 4 bands): from 4 s (64 irreducible k-points) to 41 s (2,208 irreducible k-points) on 4 vCPUs (AMD EPYC), summing to 63 s.", "BoltzTraP2, band interpolation and Boltzmann transport (6 atoms, 4 bands, 5,984 irreducible k-points): 3.5 min on 32 vCPUs (Intel Xeon).", "Together these used 2.7 vCPU-hours."]}}